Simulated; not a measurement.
{"formula": "MnGa2S4", "space_group": "I-4", "property": "surface energy and band edges", "of": {"face": "(1 0 2)", "terminations": ["S, with MnGa2S3 at 0.10 Å beneath it as cut", "MnGa2S4, with MnGa2S4 at 1.87 Å beneath it as cut"]}, "method": {"name": "r²SCAN on a slab, with HSE06 for the band edges that are marked so", "program": "dft", "known_error": "Magnets with a gap are untested, and on ten faces of other crystals ionisation energies were on average 0.8 eV too low in r²SCAN and 0.4 eV off in HSE06, and up to 1.7 and 1.1 too low."}, "notes": ["The slab was started in the crystal's magnetic order, and no other was tried at the face.", "The band edges are the crystal's own, and leave out the face's states in the gap, which either side may hold.", "The moments are sizes, for each element's outermost atoms, however deep those lie. Each is within a sphere whose radius is about 0.4 of its atom's shortest bond, so a change in that bond at the face changes the value by that alone.", "The cut breaks 4.9 Ga–S (2.28 to 2.29 Å) and 2.4 Mn–S (2.42 Å) bonds per nm², for the two new faces together.", "The slab's two sides differ, so its energy and stress are their means, and any pair of numbers is in the order of the terminations.", "The slab's atoms weren't shaken in DFT, so any distortion that orders the orbitals at the face may have been missed. In our tests with a U on six faces whose ions have a choice of orbitals, shaking lowered two surface energies, by 12 and 23%.", "The slab is bare and stoichiometric. A learned potential (PET-OMat) chose its cut and starting positions, from which r²SCAN relaxed it, with its middle held. A reconstruction may have been missed.", "The remaining notes are on the crystal's structure and ground state.", "r²SCAN can choose the wrong magnetic order, or give one to a crystal that really has none."], "caution": "Some of these results are doubtful; see the notes after them.", "values": {"mean_surface_energy_J_per_m2": 0.65, "ionisation_energy_eV": [6.5, 6.58], "electron_affinity_eV": [3.96, 4.04], "ionisation_energy_hse06_eV": [7.08, 7.16], "electron_affinity_hse06_eV": [3.55, 3.63], "filled_surface_states_above_valence_top_eV": 0.8, "empty_surface_states_below_conduction_bottom_eV": 0.26, "mean_tensile_surface_stress_averaged_over_directions_N_per_m": 0.1, "outer_atoms_move_out_from_slab_middle_A": [{"S": 0.16}, {"S": {"least": -0.01, "greatest": 0.92}, "Ga": {"least": -0.63, "greatest": -0.27}, "Mn": -0.22}], "moment_within_spheres_of_topmost_atoms_μB": [{"Mn": 4.08}, {"Mn": 4.13}], "their_moment_within_spheres_in_the_crystal_μB": [{"Mn": 4.2}, {"Mn": 4.2}]}, "structure": {"cell": {"a": 5.457, "c": 10.281}, "sites": [["Mn", "2a", 0, 0, 0], ["Ga", "2b", 0, 0, 0.5], ["Ga", "2c", 0, 0.5, 0.25], ["S", "8g", 0.2394, 0.24, 0.369]], "relaxed_in": "r²SCAN", "starting_structure": "a calculated one from the Materials Project", "slab": {"atoms": 126, "thickness_A": 16.8, "surface_cell": {"a": 10.91, "b": 15.96, "gamma": 110.0}}}, "ground_state": {"method": "r²SCAN", "program": "dft", "energy_above_hull_meV_per_atom": 0, "magnetic_order": "antiferromagnetic"}, "notes_on_the_results": {"notes": ["Relaxing moves S atoms by up to 1.0 Å, so the values are of a face that has rearranged, and may no longer end as it was cut.", "The remaining notes are on the crystal's structure and ground state.", "Without a U, the gap in r²SCAN of a compound with moments on an open d shell can be several times too narrow."]}, "run_times": {"this_property": ["The learned potential PET-OMat, first guess at the structure, which DFT may not use (14 atoms): 12 s on 4 vCPUs (AMD EPYC).", "The learned potential PET-OMat, screening and relaxations of candidate slabs, 6 runs (at most 96 atoms): from 47 s (1 face) to 3.4 min (13 faces) on 16 vCPUs, summing to 10 min.", "r²SCAN single point, 26 runs (spin-polarised): from 9 s (14 atoms, 48 k-points) to 5.4 min (140 atoms, 4 k-points, cell with vacuum) on 16 vCPUs (AMD EPYC), summing to 42 min.", "r²SCAN single point, 4 runs (spin-polarised, cell with vacuum): from 3.5 min (70 atoms, 45 k-points) to 20 min (140 atoms, 30 k-points) on 32 vCPUs, summing to 34 min.", "r²SCAN single point (14 atoms, 36 k-points, spin-polarised): 20 s on 4 vCPUs (AMD EPYC 9R45).", "r²SCAN relaxation in a fixed cell, 4 runs (4 k-points, spin-polarised, cell with vacuum): from 84 s (56 atoms, 5 steps) to 5.1 min (126 atoms, 5 steps) on 16 vCPUs (AMD EPYC), summing to 11 min.", "r²SCAN single point with band energies, 2 runs (4 k-points, bands at 14 k-points, spin-polarised, cell with vacuum): 5.1 min (84 atoms) and 10 min (126 atoms) on 16 vCPUs (AMD EPYC).", "r²SCAN single point with band energies (14 atoms, 24 k-points, bands at 1 k-point, spin-polarised): 16 s on 4 vCPUs (AMD EPYC).", "HSE06 single point with band energies (14 atoms, 24 k-points, bands at 3 k-points, spin-polarised): 67 s on 16 vCPUs (AMD EPYC).", "HSE06 single point, 2 runs (spin-polarised, cell with vacuum): 48 min (84 atoms, 2 k-points) and 70 min (56 atoms, 4 k-points) on 32 vCPUs.", "Together these used 102 vCPU-hours.", "These runs were for 8 cuts of its faces together."]}}